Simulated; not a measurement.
{"formula": "SrYCuTe2Se", "space_group": "Cmcm", "property": "phonon spectrum", "method": {"name": "harmonic phonons by finite displacements in r²SCAN+rVV10", "program": "The DFT code for the forces and phonopy 4.13 for the interpolation, with our own scripts for the force constants and sums", "known_error": "In our tests of r²SCAN on insulators without moments, the highest optical frequency at Γ, without any longitudinal shift, was typically 1.3% from the measured one (91 crystals) and the entropy at 298 K 1.2% (62), with nine in ten within about 6 and 4%, but one soft polar mode was 30% too low."}, "notes": ["The force constants are from frozen waves at 6 distinct wavevectors, on a superlattice that is at least 8 Å across.", "The LO–TO splitting is from Born charges and ε∞ found by perturbation theory with r²SCAN.", "The optical frequencies at Γ are without the shift of the longitudinal modes.", "On a superlattice under 10 Å across the displacements may be off by 5% or more, since it has few of the long waves on which they rest.", "The sums over the modes are given whether or not the crystal survives to each temperature, and leave out anharmonicity and thermal expansion.", "An instability between the calculated wavevectors could be missed, as could a weak one to a uniform strain.", "The Debye temperature is that of a Debye spectrum with the same mean frequency, and can lie far from the usual one, which rests on the sound waves.", "The dispersion's lines are in the reciprocal axes of the conventional cell, and run from Γ up to the wave that doubles the primitive cell. A point with * is interpolated, which is least sure for the lowest branches, and can make a real mode imaginary. At ζ = 0 the longitudinal modes have their shift for that direction. On a superlattice under 10 Å across, a low mode with * can be off by half or more, as one was in our test of HfVGe.", "Wavevectors q are in the reciprocal axes of the conventional cell. After ≡ comes the shortest equivalent one.", "The values leave out spin–orbit coupling.", "The remaining notes are on the crystal's structure and ground state.", "r²SCAN+rVV10 puts Cu's and Ag's filled d levels too high, so such a compound's gap is typically 0.6 to 1.1 eV too narrow, and can close.", "With spin–orbit coupling a gap in r²SCAN+rVV10 is usually too narrow, so it needn't be nearer the real one than the gap without."], "structure": {"cell": {"a": 4.257, "b": 14.279, "c": 10.74}, "sites": [["Sr", "4c", 0, 0.2684, 0.25], ["Y", "4a", 0, 0, 0], ["Cu", "4c", 0, 0.5256, 0.25], ["Te", "8f", 0, 0.3551, 0.5647], ["Se", "4c", 0, 0.9302, 0.25]], "relaxed_in": "r²SCAN+rVV10", "starting_structure": "a calculated one from the Open Quantum Materials Database"}, "values": {"has_imaginary_modes": false, "highest_frequency_cm-1": 214, "optical_frequencies_at_gamma_cm-1": [52, 53, 57, 61, 69, 73, 77, 80, 83, 85, 90, 97, 98, 100, 104, 112, 121, 130, 132, 136, 136, 137, 144, 145, 147, 151, 152, 155, 176, 176, 180, 181, 186], "highest_longitudinal_frequency_at_gamma_cm-1": 214, "frequencies_at_zone_boundary_cm-1": {"q = (0, 0, 1/2)": [32, 32, 32, 32, 54, 54, 61, 61, 76, 76, 87, 87, 93, 93, 98, 98, 109, 109, 109, 109, 127, 127, 136, 136, 146, 146, 146, 146, 152, 152, 156, 156, 182, 182, 205, 205], "q = (1, 0, 0) ≡ (0, 1, 0)": [35, 47, 50, 52, 55, 55, 55, 57, 59, 67, 76, 79, 80, 93, 97, 102, 102, 107, 109, 121, 134, 136, 138, 138, 139, 142, 145, 147, 147, 150, 162, 173, 178, 179, 188, 204], "q = (1, 0, 1/2) ≡ (0, 1, 1/2)": [44, 44, 51, 51, 53, 53, 57, 57, 67, 67, 84, 84, 89, 89, 96, 96, 105, 105, 115, 115, 127, 127, 138, 138, 141, 141, 146, 146, 149, 149, 155, 155, 193, 193, 197, 197], "q = (1/2, 1/2, 0)": [58, 60, 64, 66, 69, 72, 73, 76, 77, 79, 84, 86, 87, 91, 92, 106, 108, 115, 121, 125, 129, 136, 142, 145, 146, 146, 149, 152, 153, 159, 160, 169, 170, 175, 178, 186], "q = (1/2, 1/2, 1/2)": [62, 62, 66, 66, 66, 66, 77, 77, 85, 85, 86, 86, 88, 88, 98, 98, 108, 108, 123, 123, 134, 134, 140, 140, 146, 146, 149, 149, 154, 154, 159, 159, 181, 181, 184, 184]}, "dispersion_cm-1": {"(ζ, 0, 0)": {"ζ = 0": [0, 0, 0, 52, 53, 57, 61, 69, 73, 77, 80, 83, 85, 90, 97, 98, 100, 104, 112, 121, 130, 132, 136, 136, 140, 144, 145, 151, 152, 155, 176, 176, 180, 181, 186, 194], "ζ = 1/2*": [60, 61, 65, 67, 68, 70, 72, 77, 77, 78, 86, 88, 89, 89, 90, 106, 106, 118, 121, 125, 128, 136, 143, 144, 145, 147, 149, 152, 152, 159, 160, 169, 170, 176, 177, 186], "ζ = 1": [35, 47, 50, 52, 55, 55, 55, 57, 59, 67, 76, 79, 80, 93, 97, 102, 102, 107, 109, 121, 134, 136, 138, 138, 139, 142, 145, 147, 147, 150, 162, 173, 178, 179, 188, 204]}, "(0, ζ, 0)": {"ζ = 0": [0, 0, 0, 52, 53, 57, 61, 69, 73, 77, 80, 85, 85, 90, 97, 98, 100, 112, 115, 121, 130, 135, 136, 136, 137, 144, 147, 151, 152, 153, 155, 176, 176, 180, 181, 206], "ζ = 1/2*": [23, 29, 41, 53, 53, 54, 59, 60, 64, 72, 75, 80, 83, 95, 97, 99, 103, 111, 116, 121, 129, 136, 136, 137, 138, 145, 147, 147, 147, 151, 160, 174, 179, 180, 183, 205], "ζ = 1": [35, 47, 50, 52, 55, 55, 55, 57, 59, 67, 76, 79, 80, 93, 97, 102, 102, 107, 109, 121, 134, 136, 138, 138, 139, 142, 145, 147, 147, 150, 162, 173, 178, 179, 188, 204]}, "(0, 0, ζ)": {"ζ = 0": [0, 0, 0, 52, 54, 57, 61, 69, 73, 77, 80, 83, 85, 90, 98, 100, 104, 106, 112, 121, 130, 132, 136, 137, 144, 145, 145, 147, 151, 152, 155, 176, 178, 181, 186, 214], "ζ = 1/4*": [16, 16, 30, 44, 46, 60, 61, 68, 73, 78, 82, 83, 91, 92, 93, 102, 104, 106, 111, 120, 128, 129, 136, 137, 144, 145, 145, 147, 151, 152, 154, 164, 179, 185, 194, 212], "ζ = 1/2": [32, 32, 32, 32, 54, 54, 61, 61, 76, 76, 87, 87, 93, 93, 98, 98, 109, 109, 109, 109, 127, 127, 136, 136, 146, 146, 146, 146, 152, 152, 156, 156, 182, 182, 205, 205]}}, "density_of_states": {"bin_width_cm-1": 20, "percent_of_modes": [0, 1, 8, 19, 13, 13, 11, 20, 8, 6, 0]}, "mean_frequency_cm-1": 114, "mean_frequency_by_element_cm-1": {"Sr": 97, "Y": 137, "Cu": 103, "Te": 104, "Se": 141}, "debye_temperature_of_the_mean_frequency_K": 219, "widest_gap_cm-1": 0, "zero_point_energy_meV_per_atom": 21.3, "vibrational_free_energy_meV_per_atom": {"50 K": 20, "100 K": 14, "200 K": -13, "298 K": -51, "600 K": -212, "1000 K": -487}, "vibrational_entropy_J_per_K_mol_atoms": {"50 K": 6.3, "100 K": 17.4, "200 K": 32.6, "298 K": 42.1, "600 K": 59.3, "1000 K": 72.0}, "isochoric_heat_capacity_J_per_K_mol_atoms": {"50 K": 11.6, "100 K": 19.7, "200 K": 23.4, "298 K": 24.2, "600 K": 24.8, "1000 K": 24.9}, "isochoric_specific_heat_at_298_K_J_per_g_K": 0.253, "mean_on_site_force_constant_N_per_m": {"Sr": 53, "Y": 109, "Cu": 46, "Te": 92, "Se": 100}, "rms_displacement_along_one_axis_at_298_K_Å": {"Sr": 0.113, "Y": 0.093, "Cu": 0.131, "Te": 0.095, "Se": 0.092}, "rms_displacement_along_one_axis_at_0_K_Å": {"Sr": 0.047, "Y": 0.041, "Cu": 0.055, "Te": 0.039, "Se": 0.042}, "rms_displacement_by_axis_at_298_K_Å": {"Sr": {"a": 0.097, "b": 0.113, "c": 0.126}, "Y": {"a": 0.089, "b": 0.098, "c": 0.092}, "Cu": {"a": 0.148, "b": 0.122, "c": 0.122}, "Te": {"a": 0.093, "b": 0.091, "c": 0.099}, "Se": {"a": 0.093, "b": 0.097, "c": 0.086}}}, "ground_state": {"method": "r²SCAN+rVV10", "program": "dft", "energy_above_hull_meV_per_atom": 8, "magnetic_order": "none"}, "notes_on_the_results": {"notes": ["The zone's boundary is listed only where a wave doubles the cell. The softest mode there has 46% of its kinetic energy on Te, 18% on Sr, 15% on Y and 12% on Se, and moves the atoms mostly along b.", "The spectrum has no gap wider than 6 cm⁻¹."]}, "run_times": {"this_property": ["r²SCAN+rVV10 single point, 55 runs: from 14 s (12 atoms, 192 k-points) to 95 s (24 atoms, 96 k-points) on 16 vCPUs (AMD EPYC), summing to 52 min.", "r²SCAN DFPT permittivity and Born charges with their ground state (12 atoms, 80 k-points, 240-point k-mesh for the density and further k-points of its own for the field's response): 2.7 min on 16 vCPUs (AMD EPYC).", "phonopy, phonon spectrum and thermal properties from given force constants (12 atoms): 3 s on 4 vCPUs (AMD EPYC).", "phonopy, phonon density of states from given force constants (12 atoms): 2 s on 4 vCPUs (AMD EPYC).", "phonopy, phonon dispersion from given force constants (12 atoms): 2 s on 4 vCPUs (AMD EPYC).", "Together these used 15 vCPU-hours."]}}